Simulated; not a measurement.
{"formula": "In2GaSn3", "space_group": "Cmmm", "property": "electric field gradients and quadrupole couplings", "method": {"name": "r²SCAN", "program": "dft", "known_error": "In our tests on 74 crystals, 83 quadrupole couplings of various elements lay typically 10% from the measured ones, and within 25% four times in five, though small ones can be far off."}, "notes": ["The gradients are for atoms at rest. Vzz is the tensor's principal value of largest size. A coupling is the size of eQVzz/h, for the isotope's tabulated quadrupole moment Q (Stone, IAEA, INDC(NDS)-0833, 2021). A site's number counts its element's sites in the structure's order.", "Spin–orbit coupling is left out, which can move the gradients at and beside In and Sn. In our tests it moved some heavy elements' by next to nothing, and Bi's in Bi₂Se₃ by over half.", "The remaining notes are on the crystal's structure and ground state.", "r²SCAN puts grey tin, the reference for Sn, about 0.1 eV per atom too far below white tin, the metal (against the real difference in Mehl et al., arXiv:2010.07168). So a metal's formation energy can be about 0.1 eV too high for each Sn atom, as our fit to measured intermetallics also finds, with a wide scatter. That changes its energy above the hull only where elemental Sn is a competing phase."], "caution": "Some of these results are doubtful; see the notes after them.", "values": {"sites": {"In": {"Vzz_1e21_V_per_m2": -2.92, "asymmetry": 0.68, "isotope": "115In", "quadrupole_coupling_size_MHz": 54.4, "highest_NQR_line_MHz": 8.72}, "Ga": {"Vzz_1e21_V_per_m2": -4.7, "asymmetry": 0.74, "Vzz_axis": "along b", "isotope": "69Ga", "quadrupole_coupling_size_MHz": 19.4, "highest_NQR_line_MHz": 10.6}, "Sn1": {"Vzz_1e21_V_per_m2": 3.48, "asymmetry": 0.45}, "Sn2": {"Vzz_1e21_V_per_m2": -5.18, "asymmetry": 0.38}}}, "structure": {"cell": {"a": 5.335, "b": 16.163, "c": 3.562}, "sites": [["In", "4i", 0, 0.3188, 0], ["Ga", "2a", 0, 0, 0], ["Sn", "2c", 0.5, 0, 0.5], ["Sn", "4j", 0, 0.1433, 0.5]], "relaxed_in": "r²SCAN", "starting_structure": "a calculated one from the Alexandria database"}, "ground_state": {"method": "r²SCAN", "program": "dft", "energy_above_hull_meV_per_atom": 154, "magnetic_order": "none"}, "notes_on_the_results": {"notes": ["By Löwdin's projections, Ga's p orbital along the axis of Vzz holds 0.67 electrons, and the two across it 0.59 each on average. These counts move charge from anions to cations, so they compare only between sites with like neighbours, and to about 0.03 electron. In our tests an imbalance of under 0.2 electron followed the gradient poorly.", "At In, Sn1 and Sn2, a coarser mesh of k-points may change the gradient by up to a quarter, or by 0.04 × 10²¹ V/m² where it is small."]}, "run_times": {"this_property": ["r²SCAN single point with electric field gradients (6 atoms, 2,400 k-points): 17 s on 16 vCPUs (AMD EPYC).", "r²SCAN single point with electric field gradients (6 atoms, 1,152 k-points): 33 s on 4 vCPUs (AMD EPYC).", "r²SCAN single point (6 atoms, 560 k-points): 21 s on 4 vCPUs (AMD EPYC).", "Together these used 8.1 vCPU-minutes."]}}